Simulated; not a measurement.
{"formula": "Cs2VIBr5", "space_group": "I4mm", "property": "effective masses", "method": {"name": "r²SCAN+U+rVV10 without spin–orbit coupling or phonons, as the bare bands' conductivity masses, averaged over each edge's carriers at 300 K", "program": "The DFT code and BoltzTraP2 26.3.1", "known_error": "We have no test on magnets, whose masses depend strongly on the functional and the U."}, "notes": ["A carrier's mass is the harmonic mean over directions.", "The distance to the next band is the least at one k-point, among the states within 0.1 eV of the edge.", "The masses are averaged over magnetic domains.", "A density-of-states mass is that of one band with both spins which would hold as many carriers.", "The moments are held in their order, which a real crystal may have lost at 300 K. Another order, even of nearly the same energy, can halve or double a heavy mass.", "These masses can depend strongly on the U, and with the same U two codes differed by a quarter in one of our tests. Real carriers in such a crystal may hop as small polarons, which are left out.", "Coordinates of k are in the reciprocal axes of the conventional cell.", "The remaining notes are on the crystal's structure and ground state.", "The ground state's two gaps alone don't show whether spin–orbit coupling has inverted the bands.", "In our tests on five chlorides and bromides, the gap in r²SCAN with a U was up to 1.5 eV too narrow.", "With spin–orbit coupling a gap in r²SCAN+U+rVV10 is usually too narrow, unless the bands are inverted, so it needn't be nearer the real one than the gap without.", "r²SCAN+U+rVV10 can choose the wrong magnetic order, or give one to a crystal that really has none.", "A U can give moments to a compound with one d electron that really has none, as it does the metal SrVO₃, and VO₂, whose ions really pair."], "caution": "Some of these results are doubtful; see the notes after them.", "values": {"electron_mass_mₑ": 2.1, "electron_masses_by_direction_mₑ": {"in the ab plane": 1.7, "along c": 3.6}, "electron_density_of_states_mass_mₑ": 1.3, "effective_density_of_conduction_states_at_300_K_per_cm3": 3.6e+19, "conduction_bottom_at": "zone-boundary point k = (0, 0, 1)", "distance_to_the_next_conduction_band_of_its_spin_eV": 0.24, "distance_to_the_conduction_bottom_of_the_other_spin_eV": 0.99, "hole_mass_mₑ": 1.2, "hole_masses_by_direction_mₑ": {"in the ab plane": 1.6, "along c": 0.82}, "hole_density_of_states_mass_mₑ": 1.6, "effective_density_of_valence_states_at_300_K_per_cm3": 5.2e+19, "valence_top_at": "Γ", "distance_to_the_next_valence_band_of_its_spin_eV": 0.0, "distance_to_the_valence_top_of_the_other_spin_eV": 0.01}, "structure": {"cell": {"a": 7.613, "c": 10.689}, "sites": [["Cs", "4b", 0, 0.5, 0], ["V", "2a", 0, 0, 0.2473], ["I", "2a", 0, 0, 0.5048], ["Br", "2a", 0, 0, 0.0126], ["Br", "8c", 0.2306, 0.2306, 0.2506]], "relaxed_in": "r²SCAN+U+rVV10 (U = 1 eV on V)", "starting_structure": "a calculated one from the Alexandria database"}, "ground_state": {"method": "r²SCAN+U+rVV10", "program": "dft", "energy_above_hull_meV_per_atom": 69, "magnetic_order": "ferromagnetic", "kind_of_order_is_decided_in_this_method": false}, "notes_on_the_results": {"notes": ["Spin–orbit coupling, which is left out, takes much of r²SCAN+U+rVV10's gap, so the real masses may be far from these, and even several times lighter.", "The gap of these bands, 0.34 eV, is well under HSE06's, 1.15, but HSE06 can overstate the gaps of such compounds, so either may be the nearer.", "The real crystal may be a metal, without these band edges.", "The remaining notes are on the crystal's structure and ground state.", "The magnetic order is undecided, since the lowest states are too close to rank with confidence. The spins lie 7.6 Å or more apart and hardly couple, so they would be paramagnetic at all but the lowest temperatures.", "The gap depends on the order: in r²SCAN+U+rVV10 and on the same k-points, another state, with opposed spins and no net moment, has a gap that is 0.14 eV wider."]}, "run_times": {"this_property": ["r²SCAN+U+rVV10 single point with band energies, 6 runs (9 atoms, 128 k-points, spin-polarised): from 11 s (bands at 38 k-points) to 84 s (bands at 257 k-points) on 16 vCPUs, summing to 5.7 min.", "BoltzTraP2, band interpolation and Boltzmann transport (9 atoms, 8 bands, 520 irreducible k-points): 18 s on 4 vCPUs (AMD EPYC).", "Together these used 92 vCPU-minutes."]}}